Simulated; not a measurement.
{"formula": "Ca2MgSn8", "space_group": "P4/mmm", "property": "orbital make-up of the electronic states", "method": {"name": "r²SCAN, with Löwdin's projections of the states", "program": "our DFT code", "known_error": "In our tests on 61 crystals, our DFT code and VASP agreed within 0.05 eV on a centre and 1 point on a share nine times in ten, but another choice of orbitals often changes a share by 10 to 60% of itself, and typically moves a centre by 0.1 eV, or by 0.3 for an early metal's d and 0.7 for a metal's p."}, "notes": ["Our DFT code projects the states on free atoms' orbitals, made orthogonal by Löwdin's method, and our own script averages over energy, so counts and shares are approximate.", "A shell's centre is the mean energy of the middle 80% of its filled states, over all its element's atoms, and its marks are the means around their 10% and 90% points. Its count includes its share of the bonds, so a formally empty shell has one too.", "Energies are from the Fermi level, and states are counted down to −17 eV. A shell may have gaps between its marks, so its centre is a mean and needn't be a level. Weight in a distant band can pull a mark far out, and the centre too.", "Densities of states are of both spins, and are converged to about 5%, except beside narrow peaks and in dips. Those at the Fermi level are averaged over about 0.1 eV, so beside a steep edge they take in its tail.", "The rest of the states lies in shells that aren't named, such as most elements' outer s, or in no orbital, as between the atoms. Most metals' empty p shells aren't projected on, so their neighbours' counts and shares take in part of that weight.", "The empty d shell of Ca is projected on for the shares, and not for the counts.", "The d shell of Ca is wide enough to take in part of the neighbours' states, so its weight at the Fermi level can be too high.", "These states are calculated without spin–orbit coupling, which would split Sn 5p.", "The remaining notes are on the crystal's structure and ground state.", "r²SCAN puts grey tin, the reference for Sn, about 0.1 eV per atom too far below white tin, the metal (against the real difference in Mehl et al., arXiv:2010.07168). So a metal's formation energy can be about 0.1 eV too high for each Sn atom, as our fit to measured intermetallics also finds, with a wide scatter. That changes its energy above the hull only where elemental Sn is a competing phase."], "structure": {"cell": {"a": 4.62, "c": 13.925}, "sites": [["Ca", "2g", 0, 0, 0.3272], ["Mg", "1a", 0, 0, 0], ["Sn", "2e", 0, 0.5, 0.5], ["Sn", "2h", 0.5, 0.5, 0.3151], ["Sn", "4i", 0, 0.5, 0.1438]], "relaxed_in": "r²SCAN", "starting_structure": "a calculated one from the Alexandria database"}, "values": {"filled_shells": {"Sn 5s": {"electrons_per_atom": 1.7, "centre_eV": -6.87, "lower_mark_eV": -9.6, "upper_mark_eV": -2.1}, "Sn 5p": {"electrons_per_atom": 2.8, "centre_eV": -2.77, "lower_mark_eV": -7.4, "upper_mark_eV": -0.6}}, "states_at_the_fermi_level_per_eV_per_atom": 0.41, "mean_states_per_eV_per_atom_in_ranges_from_the_fermi_level": {"−1.5 to 0 eV": 0.47, "−0.3 to 0 eV": 0.44, "0 to 0.3 eV": 0.43, "0 to 1.5 eV": 0.46}, "shares_at_the_fermi_level_percent": {"Sn 5p": 70, "Ca 3d": 13, "Sn 5s": 12, "the rest": 5}, "states_at_the_fermi_level_per_eV_per_atom_of_its_element": {"Ca 3d": 0.29, "Sn 5s": 0.068, "Sn 5p": 0.4}}, "ground_state": {"method": "r²SCAN", "program": "our DFT code", "energy_above_hull_meV_per_atom": 105, "magnetic_order": "none"}, "notes_on_the_results": {"notes": ["Within 1.5 eV of the Fermi level the density of states, per eV and atom and averaged over about 0.1 eV, is highest (0.55) at +1.45 eV. Within 1.5 eV of the Fermi level it is lowest (0.33) at +0.50 eV."]}, "run_times": {"this_property": ["Our DFT code, r²SCAN single point with density of states, 2 runs (11 atoms, 192 k-points, 980-point k-mesh for the density of states): 19 to 22 s each on 16 vCPUs (AMD EPYC).", "Of these, the runs added for the analysis of the shells (methods run: r²SCAN) used 5.1 vCPU-minutes.", "Of these, the runs added for the analysis of the Fermi level (methods run: r²SCAN) used 5.9 vCPU-minutes.", "A calculation may also rest on runs that weren't added for it."]}}